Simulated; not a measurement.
{"formula": "Na2LiUS4", "space_group": "P2/m", "property": "Bader charges", "method": {"name": "r²SCAN, with Bader's analysis of the density", "program": "our DFT code", "known_error": "In our tests on over 100 crystals, our DFT code's and VASP's mean charges of an element differed by 0.01 e in the median, and by about 0.3 e at most, in perchlorates, where our DFT code's match a calculation with all the electrons."}, "notes": ["A Bader charge is not an oxidation state: in a salt it's usually smaller, and in an alloy it also counts how the atoms share the space.", "Our own script averages the atoms' charges, and gives any maximum of the density on a bond between two like atoms of a non-metal or metalloid to those atoms.", "The values leave out spin–orbit coupling.", "The remaining notes are on the crystal's structure and ground state.", "A partly filled 5f shell has several states in r²SCAN, and a calculation can end in one that is up to 0.1 eV per atom above the lowest, with another gap and another ranking of the magnetic orders.", "The ground state's moments on uranium are the spins alone, without the orbital moments that spin–orbit coupling brings. The real moments on uranium, and their order, may be quite different, or they may vanish.", "r²SCAN puts the filled 5f levels of uranium too high and the empty ones too low, so the real gap may be much wider than r²SCAN's.", "With spin–orbit coupling a gap in r²SCAN is usually too narrow, so it needn't be nearer the real one than the gap without.", "r²SCAN can choose the wrong magnetic order, or give one to a crystal that really has none."], "structure": {"cell": {"a": 6.55, "b": 4.009, "c": 6.862, "beta": 107.81}, "sites": [["Na", "1a", 0, 0, 0], ["Na", "1e", 0.5, 0.5, 0], ["Li", "1f", 0, 0.5, 0.5], ["U", "1g", 0.5, 0, 0.5], ["S", "2m", 0.258, 0, 0.7233], ["S", "2n", 0.2627, 0.5, 0.2799]], "relaxed_in": "r²SCAN", "starting_structure": "a calculated one from the Alexandria database"}, "values": {"mean_charges_e": {"Na": 0.86, "Li": 0.91, "U": 2.18, "S": -1.2}, "mean_basin_volumes_Å3": {"Na": 9.3, "Li": 3.9, "U": 18.4, "S": 32.7}}, "ground_state": {"method": "r²SCAN", "program": "our DFT code", "energy_above_hull_meV_per_atom": 20, "magnetic_order": "antiferromagnetic"}, "run_times": {"this_property": ["Our DFT code, r²SCAN single point with Bader charges (16 atoms, 120 k-points, spin-polarised): 38 s on 16 vCPUs (Intel Xeon)."]}}